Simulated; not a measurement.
{"formula": "In2AlMoO6", "space_group": "R3", "property": "effective masses", "method": {"name": "r²SCAN+U without spin–orbit coupling or phonons, as the bare bands' conductivity masses, averaged over each edge's carriers at 300 K", "program": "Our DFT code and BoltzTraP2 26.3.1"}, "notes": ["A carrier's mass is the harmonic mean over directions.", "The distance to the next band is the least at one k-point, among the states within 0.1 eV of the edge.", "The masses are averaged over magnetic domains.", "Spin–orbit coupling on its heavy atoms can change the masses markedly.", "The moments are held in their order, which a real crystal may have lost at 300 K. Another order, even of nearly the same energy, can halve or double a heavy mass.", "These masses can depend strongly on the U, and with the same U two codes differed by a quarter in one of our tests. Real carriers in such a crystal may hop as small polarons, which are left out.", "The remaining notes are on the crystal's structure and ground state.", "In r²SCAN+U, our DFT code puts Mo₂O₃, of which our lists have no measured sample, 0.2 eV per Mo below a mixture of Mo and MoO₂, with the metal at its fitted energy. VASP, whose U acts on other orbitals, puts it 0.1 eV above. So the energy of a reaction in which trivalent Mo changes its valence is unsure by a few tenths of an eV per Mo, which can bear on the energy above the hull.", "The gap in r²SCAN+U may be too narrow, but a U on Mo or W can also open a gap in a crystal that is really a metal.", "r²SCAN+U can choose the wrong magnetic order, or give one to a crystal that really has none."], "caution": "Some of these results are doubtful; see the notes after them.", "structure": {"cell": {"a": 5.308, "c": 13.938}, "sites": [["In", "3a", 0, 0, 0], ["In", "3a", 0, 0, 0.4982], ["Al", "3a", 0, 0, 0.7118], ["Mo", "3a", 0, 0, 0.2131], ["O", "9b", 0.0024, 0.3778, 0.4466], ["O", "9b", 0.061, 0.6882, 0.2873]], "relaxed_in": "r²SCAN+U (U = 2.7 eV on Mo)", "starting_structure": "a calculated one from the Alexandria database"}, "values": {"electron_mass_mₑ": 0.34, "electron_masses_by_direction_mₑ": {"in the ab plane": 0.34, "along c": 0.35}, "electron_density_of_states_mass_mₑ": 0.34, "effective_density_of_conduction_states_at_300_K_per_cm3": 4.9e+18, "distance_to_the_next_conduction_band_of_its_spin_eV": 2.08, "hole_mass_mₑ": 4.4, "hole_masses_by_direction_mₑ": {"in the ab plane": 4.2, "along c": 4.8}, "hole_density_of_states_mass_mₑ": 4.7, "effective_density_of_valence_states_at_300_K_per_cm3": 2.5e+20, "distance_to_the_next_valence_band_of_its_spin_eV": 0.07}, "ground_state": {"method": "r²SCAN+U", "program": "our DFT code", "energy_above_hull_meV_per_atom": 61, "magnetic_order": "antiferromagnetic"}, "notes_on_the_results": {"notes": ["The magnetic cell is twice as large as the crystal's primitive cell. That folds the bands, so the next band can be the same one, brought from another wavevector."], "on_the_method": {"known_error": "We have no test on magnets or on bands as narrow as its holes', whose masses depend strongly on the functional and the U, and whose real carriers often hop as small polarons."}}, "run_times": {"this_property": ["Our DFT code, r²SCAN+U single point with band energies, 5 runs (20 atoms, 256 k-points, spin-polarised): from 51 s (bands at 132 k-points) to 2.0 min (bands at 320 k-points) on 16 vCPUs (AMD EPYC), summing to 7.2 min.", "BoltzTraP2, band interpolation and Boltzmann transport (20 atoms, 8 bands, 605 irreducible k-points): 9 s on 4 vCPUs (AMD EPYC).", "Together these used 1.9 vCPU-hours."]}}